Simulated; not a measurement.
{"formula": "Ca2CrNi3P4", "space_group": "P-4m2", "property": "orbital make-up of the electronic states", "method": {"name": "r²SCAN, with Löwdin's projections of the states", "program": "our DFT code", "known_error": "In our tests on 61 crystals, our DFT code and VASP agreed within 0.05 eV on a centre and 1 point on a share nine times in ten, but another choice of orbitals often changes a share by 10 to 60% of itself, and typically moves a centre by 0.1 eV, or by 0.3 for an early metal's d and 0.7 for a metal's p."}, "notes": ["Our DFT code projects the states on free atoms' orbitals, made orthogonal by Löwdin's method, and our own script averages over energy, so counts and shares are approximate.", "A shell's centre is the mean energy of the middle 80% of its filled states, over all its element's atoms, and its marks are the means around their 10% and 90% points. Its count includes its share of the bonds, so a formally empty shell has one too.", "Energies are from the Fermi level, and states are counted down to −12 eV, or −17 for Cr 3d and P 3p. A shell may have gaps between its marks, so its centre is a mean and needn't be a level. Weight in a distant band can pull a mark far out, and the centre too.", "Densities of states are of both spins, and are converged to about 5%, except beside narrow peaks and in dips. Those at the Fermi level are averaged over about 0.1 eV, so beside a steep edge they take in its tail.", "The rest of the states lies in shells that aren't named, such as most elements' outer s, or in no orbital, as between the atoms. Most metals' empty p shells aren't projected on, so their neighbours' counts and shares take in part of that weight.", "The empty d shell of Ca is projected on for the shares, and not for the counts.", "The d shell of Ca is wide enough to take in part of the neighbours' states, so its weight at the Fermi level can be too high.", "The remaining notes are on the crystal's structure and ground state.", "r²SCAN puts the magnetic metals Cr, Fe and Co too low in energy beside many of their compounds, so one that has been made can seem unstable, most of all where that element is among its competing phases.", "r²SCAN can give a metal moments that are too large, or that the real one lacks, and can choose the wrong order."], "values": {"filled_shells": {"Cr 3d": {"electrons_per_atom": 5.1, "centre_eV": -2.47, "lower_mark_eV": -5.2, "upper_mark_eV": -0.8}, "Ni 3d": {"electrons_per_atom": 8.9, "centre_eV": -2.54, "lower_mark_eV": -4.6, "upper_mark_eV": -1.2}, "P 3p": {"electrons_per_atom": 4.0, "centre_eV": -4.32, "lower_mark_eV": -6.8, "upper_mark_eV": -1.2}}, "states_at_the_fermi_level_per_eV_per_atom": 0.37, "mean_states_per_eV_per_atom_in_ranges_from_the_fermi_level": {"−1.5 to 0 eV": 0.56, "−0.3 to 0 eV": 0.38, "0 to 0.3 eV": 0.33, "0 to 1.5 eV": 0.4}, "shares_at_the_fermi_level_percent": {"Ni 3d": 37, "P 3p": 26, "Cr 3d": 17, "Ca 3d": 8, "the rest": 12}, "states_at_the_fermi_level_per_eV_per_atom_of_its_element": {"Ca 3d": 0.14, "Cr 3d": 0.6, "Ni 3d": 0.45, "P 3p": 0.24}}, "structure": {"cell": {"a": 3.958, "c": 9.491}, "sites": [["Ca", "2g", 0, 0.5, 0.2627], ["Cr", "1a", 0, 0, 0], ["Ni", "1b", 0.5, 0.5, 0], ["Ni", "2g", 0, 0.5, 0.6137], ["P", "1c", 0.5, 0.5, 0.5], ["P", "1d", 0, 0, 0.5], ["P", "2g", 0, 0.5, 0.8582]], "relaxed_in": "r²SCAN", "starting_structure": "a calculated one from the Alexandria database"}, "ground_state": {"method": "r²SCAN", "program": "our DFT code", "energy_above_hull_meV_per_atom": 47, "magnetic_order": "ferrimagnetic"}, "notes_on_the_results": {"notes": ["Within 1.5 eV of the Fermi level the density of states, per eV and atom and averaged over about 0.1 eV, is highest (1.21) at the lower end of that range. Within 1.5 eV of the Fermi level it is lowest (0.29) at +0.25 eV."]}, "run_times": {"this_property": ["Our DFT code, r²SCAN single point with density of states, 2 runs (10 atoms, 324 k-points, 2,023-point k-mesh for the density of states, spin-polarised): 56 to 60 s each on 16 vCPUs (AMD EPYC).", "Of these, the runs added for the analysis of the shells (methods run: r²SCAN) used 16 vCPU-minutes.", "Of these, the runs added for the analysis of the Fermi level (methods run: r²SCAN) used 15 vCPU-minutes.", "A calculation may also rest on runs that weren't added for it."]}}